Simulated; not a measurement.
{"formula": "Rb2SrCeS4", "space_group": "P2/m", "property": "band gap", "method": {"name": "HSE06, without phonons or spin–orbit coupling, but for the values that name the coupling", "program": "dft", "known_error": "In our three tests on gaps that end in an empty f level, HSE06 without spin–orbit coupling lay 0 to 1.1 eV above the measured optical gap."}, "notes": ["The change that spin–orbit coupling makes to the gap is from HSE06 made self-consistent with it.", "Coordinates of k are in the reciprocal axes of the conventional cell.", "The remaining notes are on the crystal's structure and ground state.", "r²SCAN leaves the 4f electron of trivalent Ce at the Fermi level, which can make an insulator a metal. A partly filled 4f shell has several states in r²SCAN, and a calculation can end in one that is up to 0.1 eV per atom above the lowest."], "caution": "The crystal's structure or ground state is in some doubt; see the notes after the results.", "structure": {"cell": {"a": 7.33, "b": 4.239, "c": 7.951, "beta": 107.76}, "sites": [["Rb", "1a", 0, 0, 0], ["Rb", "1e", 0.5, 0.5, 0], ["Sr", "1f", 0, 0.5, 0.5], ["Ce", "1g", 0.5, 0, 0.5], ["S", "2m", 0.26, 0, 0.699], ["S", "2n", 0.287, 0.5, 0.3043]], "relaxed_in": "r²SCAN+rVV10", "starting_structure": "a calculated one from the Alexandria database"}, "values": {"band_gap_eV": 2.04, "gap_type": "indirect", "valence_top_at": "zone-boundary point k = (0.5, 0, −0.5)", "conduction_bottom_at": "zone-boundary point k = (0.5, 0.5, 0)", "least_direct_gap_eV": 2.3, "least_direct_gap_at": "zone-boundary point k = (0.5, 0, −0.5)", "band_gap_with_spin_orbit_eV": 1.95, "least_direct_gap_with_spin_orbit_eV": 2.17}, "ground_state": {"method": "r²SCAN+rVV10", "program": "dft", "energy_above_hull_meV_per_atom": 8, "band_gap_eV": 1.14, "magnetic_order": "none"}, "notes_on_the_results": {"notes": ["The remaining notes are on the crystal's structure and ground state.", "Its Ce comes out tetravalent, with no moment, which is doubtful in a compound without N, O, F or Cl: in our tests Ce was trivalent in all 30 such compounds that had a gap and a measured structure, though most of their formulas ask for that. So the real crystal, if it exists, may have moments on Ce, and then a narrower gap or none, whatever the method's usual error."]}, "run_times": {"this_property": ["HSE06 single point with band energies, 2 runs (8 atoms): 30 s (30 k-points, bands at 8 k-points) and 1.8 min (72 k-points, bands at 6 k-points) on 16 vCPUs (AMD EPYC).", "r²SCAN+SOC single point with band energies (8 atoms, 32 k-points, with a search for the band edges over many further k-points): 8 s on 16 vCPUs (AMD EPYC).", "HSE06+SOC single point with band energies (8 atoms, 30 k-points, bands at 2 k-points): 4.2 min on 16 vCPUs (AMD EPYC).", "r²SCAN single point, 2 runs (8 atoms): 8 s (36 k-points) and 17 s (168 k-points) on 4 vCPUs (Intel Xeon).", "r²SCAN single point with band energies, 2 runs (8 atoms, 36 k-points): 11 s (bands at 109 k-points) and 12 s (bands at 46 k-points) on 4 vCPUs (AMD EPYC).", "Together these used 1.8 vCPU-hours."]}}